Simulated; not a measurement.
{"formula": "AgBi2InS5", "space_group": "Cmc2_1", "property": "point defect", "of": {"defect": "N on S's site", "site": ["S", "4a", 0, 0.1453, 0.924]}, "method": {"name": "HSE06 supercell at one k-point, with the atoms held where r²SCAN left them after a search in PBEsol, and corrected for its size", "program": "VASP 6.6.1, with our DFT code for the band gap and the permittivities, and pydefect 0.10.1 for the correction"}, "notes": ["Only the nearest neighbours are listed, so longer bonds may be left out.", "The remaining notes are on the crystal's structure and ground state.", "r²SCAN puts Cu's and Ag's filled d levels too high, so such a compound's gap is typically 0.6 to 1.1 eV too narrow, and can close.", "With spin–orbit coupling a gap in r²SCAN is usually too narrow, so it needn't be nearer the real one than the gap without."], "caution": "Some of these results are doubtful; see the notes after them.", "values": {"host_band_gap_eV": 1.86, "stable_charges": null, "transition_levels": [{"charges": "+1/-1", "above_valence_band_eV": null, "below_conduction_band_eV": null}]}, "structure": {"cell": {"a": 3.923, "b": 17.691, "c": 12.714}, "sites": [["Ag", "4a", 0, 0.0124, 0], ["Bi", "4a", 0, 0.347, 0.2778], ["Bi", "4a", 0, 0.4047, 0.7338], ["In", "4a", 0, 0.2937, 0.9828], ["S", "4a", 0, 0.0033, 0.6972], ["S", "4a", 0, 0.1453, 0.924], ["S", "4a", 0, 0.2064, 0.329], ["S", "4a", 0, 0.2192, 0.6136], ["S", "4a", 0, 0.4347, 0.9328]], "relaxed_in": "r²SCAN", "starting_structure": "a calculated one from the Alexandria database"}, "ground_state": {"method": "r²SCAN", "program": "our DFT code", "energy_above_hull_meV_per_atom": 46, "magnetic_order": "none"}, "notes_on_the_results": {"notes": ["Charges from +1 to −1 were calculated, in a supercell of 54 atoms whose images lie 10.6 Å apart. There, at one mean-value k-point, away from Γ, VASP relaxed twelve defect structures with PBEsol, and then, with r²SCAN, the best at each charge that the defect held. A relaxation stops, often at its first step in the second functional, once it is predicted to gain under 4 meV more in the first or 8 meV in the second, and that gain is counted. One that runs out of steps may have up to 50 meV left. The size correction (after Kumagai and Oba) uses a static permittivity of 16 to 84 by axis. Of three sites it is on the one that is lowest at a charge of −1, by 0.48 and 0.61 eV in PBEsol. Its other charges were started only there, and on another site its levels may differ. Of the five sites that S has, only three were calculated.", "VASP then ran HSE06 on two of the defect's structures and on the perfect cell, with the atoms held. Those are the states that were stable in r²SCAN or might become so, and the hybrid hasn't tested any other charge. The valence-band top is the perfect cell's highest level, moved by r²SCAN's step from its k-point to the true top, and the gap of 1.9 eV is HSE06's by our DFT code. These values leave out spin–orbit coupling, which narrows the ground state's gap by 0.33 eV.", "As the Fermi level rises through the gap, the defect's charge seems to go from +1 to −1. (+1/−1) isn't settled: at a charge of 0, the search for a trapped hole found only one that has at most a quarter of its orbital on any one atom, and whose depth this method can't give. Whatever that state's energy, the charges +1 and −1 cross 0.60 eV above the valence-band top and 1.27 eV below the conduction-band bottom, so the acceptor level is at least that deep. The charge of +1 may not be stable at all, since the state at a charge of 0 may lie lower.", "Counting from the valence-band top, the study from r²SCAN's energies, in the same gap, has (+1/−1) unsettled at 0.42 eV.", "At a charge of −1, it has 2 Bi at 2.23 to 2.26 Å, 1 Ag at 2.28 Å and 1 In at 2.29 Å, where S had 1 Ag at 2.54 Å, 2 Bi at 2.71 Å and 1 In at 2.73 Å, and lies 0.3 Å off the site. At a charge of +1, it has 1 S at 1.71 Å, 1 In at 2.18 Å and 1 Bi at 2.28 Å, where S had 1 Ag at 2.54 Å, 2 Bi at 2.71 Å and 1 In at 2.73 Å (of which 1 Ag is now 4.98 Å away and 1 Bi is now 3.10 Å away), and lies 1.5 Å off the site, and one Ag atom has moved 1.1 Å away from the defect's site."], "on_the_method": {"known_error": "Only two deep acceptors' levels were checked, which were 0.06 and 0.13 eV deeper than measured."}}, "run_times": {"this_property": ["Our DFT code, r²SCAN single point (18 atoms, 24 k-points): 15 s on 4 vCPUs (AMD EPYC).", "Our DFT code, HSE06 single point with band energies (18 atoms, 60 k-points, bands at 3 k-points): 4.1 min on 32 vCPUs (Intel Xeon).", "Our DFT code, r²SCAN single point with band energies (18 atoms, 81 k-points, bands at 4 k-points): 27 s on 4 vCPUs (AMD EPYC).", "Our DFT code, r²SCAN DFPT Γ-point phonons, permittivity and Born charges with their ground state (18 atoms, 81 k-points, further k-points of its own for the field's response): 2.9 min on 16 vCPUs (AMD EPYC).", "Our DFT code, r²SCAN DFPT Γ-point phonons with their ground state (18 atoms, 240 k-points): 4.5 min on 16 vCPUs (AMD EPYC).", "pydefect, finite-size charge corrections, 16 runs: 2 to 5 s each on 4 vCPUs, summing to 43 s.", "Its runs, timed or not, include those on the perfect crystal, and the semilocal search for the defect's structures."]}}